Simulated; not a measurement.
{"material": "amorphous In₅₀Hf₂₇Si₁₇Ge₆ oxide", "nominal_atomic_percent": {"Ge": 2.18, "Hf": 9.82, "In": 18.18, "O": 63.64, "Si": 6.18}, "how_its_cells_were_made": "The learned potential PET-MAD-S 1.6 cooled 6 melts of about 99 atoms (starting temperature 3900 to 4500 K) at 86 to 99 K/ps, with its pressure corrected to DFT's, to 45% of their starting temperature, and then to 300 K in a few ps. VASP, in r²SCAN+rVV10 without spin, then relaxed each glass's atoms and volume at 0 K. Springs kept the hot anions from pairing. So fast a quench leaves more disorder than a real glass has, and the composition may really crystallise or unmix.", "cells": 6, "density": {"method": "The volume that VASP's r²SCAN+rVV10 gave after the learned potential's quench.", "known_error": "It was 4% from the measured density (root mean square) in 45 oxide glasses and dense films.", "g_per_cm3": 6.7}, "thermal_conductivity": {"method": "Calculated by the harmonic theory of Allen and Feldman, in r²SCAN+rVV10 without spin, by our plane-wave PAW DFT code. That relaxed each cell's atoms again at its volume, to 0.003 eV/Å, and found its force constants by perturbation theory, at 500 eV and Γ. They were interpolated to 4×4×4 wavevectors, with the long-ranged forces of the Born charges. A mode's diffusivity sums its couplings to the others by the heat flux, and we gave that sum's delta function a Gaussian's standard deviation of 1.1 to 1.2 meV, which is four spacings of the lower half of the modes. The modes have Bose–Einstein statistics, and the structure is frozen at every temperature. Anharmonicity, the long free paths of sound waves, any electrons' heat and a film's interfaces are left out.", "known_error": "It usually reads low, and it failed its check on films. For about 55 bulk oxide glasses at room temperature, it gave a median 0.8 of the measured value, and 0.65 to 1.1 for eight in ten. About a quarter of those were measured as diffusivities, which we multiplied by our own heat capacities. For 19 oxide and nitride films the median was 0.8 too, but that range was 0.5 to 1.6, and it predicted the changes between one laboratory's films no better than assuming none. In–Zn and In–Ga–Zn oxides read 0.45 to 0.75, and no oxide of Hf or Zr could be checked. Other temperatures are nearly unchecked, and the cold values can be much lower still, as Si₃N₄'s was at 100 K.", "numerical_tests": "In tests on three to fourteen oxide cells each, other k-points, a higher cutoff or HSE06 moved the value at 300 K by under 2%. Twice the atoms moved Al₂O₃'s by 2%, and SiO₂'s by −1 ± 8%. VASP's force constants, with our own sum, agreed within 3% in two cells.", "cautions": ["Some of these results are doubtful; see the notes after them."], "at_300_k_w_per_m_k": 0.692, "its_standard_error_over_the_cells": 0.007, "by_cell_at_300_k_w_per_m_k": {"1": 0.691, "2": 0.705, "3": 0.716, "4": 0.684, "5": 0.692, "6": 0.663}, "thermal_diffusivity_at_300_k_mm2_per_s": 0.29, "by_temperature_w_per_m_k": {"100 K": 0.38, "150 K": 0.503, "200 K": 0.589, "250 K": 0.649, "300 K": 0.692, "400 K": 0.745, "500 K": 0.775, "600 K": 0.793}, "notes_on_the_results": {"cautions": ["In cells 1 and 5, some interpolated modes away from Γ are imaginary, and are left out."]}}, "minimum_thermal_conductivity": {"method": "Cahill and Pohl's formula, for comparison, with the speeds of sound from Voigt's averages of VASP's r²SCAN+rVV10 elastic constants. For those a learned potential proposed how the ions follow a strain.", "known_error": "For about 75 oxides and nitrides, the value at 300 K was a median 1.0 times the measured one, and 0.7 to 1.6 for eight in ten. Such cells' Young's moduli average about a fifth under the measured ones, so the speeds are probably a tenth low.", "longitudinal_and_transverse_speeds_km_per_s": [4.88, 2.52], "at_300_k_w_per_m_k": 0.91, "at_high_temperature_w_per_m_k": 1.0}, "thermodynamics": {"method": "Our harmonic sums over the same r²SCAN+rVV10 modes of our DFT code, at constant volume.", "known_error": "They weren't checked against measurements. They leave out anharmonicity, expansion, the glass transition and the configurational entropy.", "heat_capacity_j_per_g_k": {"100 K": 0.155, "150 K": 0.227, "200 K": 0.282, "250 K": 0.324, "300 K": 0.356, "400 K": 0.398, "500 K": 0.423, "600 K": 0.439}, "vibrational_entropy_at_300_k_j_per_k_and_mole_of_atoms": 20.2, "zero_point_energy_mev_per_atom": 71.2}, "vibrations": {"method": "Our sums over the same harmonic r²SCAN+rVV10 modes and Allen–Feldman diffusivities of our DFT code, with the cells pooled. A participation ratio is 1 where all atoms share a mode's energy equally.", "known_error": "They weren't checked against measurements. In four cells of various glasses, VASP's wavenumbers agreed within about 5 cm⁻¹ (root mean square). So small a cell describes the lowest band poorly, and overstates a localised mode's participation ratio.", "columns": ["per cent of the modes", "their mean diffusivity in mm²/s", "per cent of the conductivity at 300 K", "their mean participation ratio at Γ", "per cent of the infrared intensity at Γ, by the Born charges of every cell"], "by_wavenumber_per_cm": {"0 to 100": [10.5, 0.492, 23.9, 0.23, 1.2], "100 to 200": [19.4, 0.353, 30.6, 0.32, 5.6], "200 to 300": [15.3, 0.245, 15.5, 0.37, 13.1], "300 to 400": [12.5, 0.23, 10.7, 0.3, 14.8], "400 to 500": [12.2, 0.22, 8.6, 0.28, 17.5], "500 to 600": [10.8, 0.221, 6.4, 0.25, 15.2], "600 to 700": [6.8, 0.188, 2.8, 0.16, 6.9], "700 to 800": [4.2, 0.092, 0.7, 0.09, 5.8], "800 to 900": [3.6, 0.073, 0.3, 0.07, 7.1], "900 to 1000": [3.6, 0.092, 0.3, 0.07, 8.5], "1000 to 1100": [1.1, 0.094, 0.1, 0.05, 4.1], "1100 to 1200": [0.1, 0.02, 0.0, 0.02, 0.2]}}, "dielectric_response": {"method": "Perturbation theory in r²SCAN+rVV10 by our DFT code, on a shifted 2×2×2 mesh, with the ions' part from the harmonic modes at Γ. One soft mode can dominate that part in a cell, so these are medians over every cell.", "known_error": "These weren't themselves checked against measurements. In 356 oxide cells both constants were a median 2% above those of a method in VASP, whose static constant erred by about 25% against measured oxides. That one was 1.6 to 1.8 times too high for five of nine films with much La or Zr, and only 0.4 to 0.6 of the four highest measured constants, those of Nb₂O₅, SrTa₂O₆, LaLuO₃ and a bismuth borate.", "electronic_dielectric_constant": 3.86, "static_dielectric_constant": 14.4, "mean_born_charges_e": {"Ge": 3.47, "Hf": 4.84, "In": 3.32, "O": -2.14, "Si": 3.37}}, "run_times": ["r²SCAN+rVV10 relaxation, perturbation theory with a field and Allen–Feldman sums in our DFT code, 6 runs (99 atoms): 496 to 677 s each on 16 vCPUs (AMD EPYC)."]}